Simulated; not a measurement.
{"formula": "Nb2WFe", "space_group": "P4/mmm", "property": "magnetic ground state among collinear orders", "method": {"name": "r²SCAN", "program": "dft", "known_error": "On metals of V to Ni other than oxides and halides in our tests, it told rightly whether a magnet has a net moment or is an antiferromagnet in 82 of 96, made strong magnets' net moments 14% too large on average, and gave moments to 13 of 22 that have no magnetic order. Its competing phases and elements may have used any of our builds. Put on one zero, their energies agreed within 0.13 meV per atom in nine of ten, but about one magnetic run in fifty ended in another state."}, "notes": ["The moments are spins alone, and a site's is that within a sphere whose radius is about 0.4 of its atom's shortest bond.", "The values with spin–orbit coupling rest on a further run, with no atom moved and the spins started along c. All the others leave it out.", "The polarisation is averaged over about 0.1 eV.", "Moments that are too large can reverse the polarisation's sign, as they do in iron.", "r²SCAN puts the magnetic metals Cr, Fe and Co too low in energy beside many of their compounds, so one that has been made can seem unstable, most of all where that element is among its competing phases.", "In our tests r²SCAN made most magnetic metals' net moments too large, a few by over half. A weak moment can be several times too large, and even a large one may not be real."], "caution": "Some of these results are doubtful; see the notes after them.", "values": {"magnetic_order": "ferromagnetic", "kind_of_order_is_decided_in_this_method": true, "net_moment_μB_per_formula_unit": 1.23, "magnetisation_T": 0.23, "site_moments_μB": {"Nb": -0.31, "W": 0.1, "Fe": 2.21}, "spin_polarisation_at_fermi_level_percent": 27, "with_spin_orbit": {"sizes_of_spin_moments_μB": {"Nb": 0.31, "Fe": 2.2}, "net_spin_moment_μB_per_formula_unit": 1.23}, "without_it_on_the_same_k_points": {"sizes_of_spin_moments_μB": {"Nb": 0.31, "Fe": 2.21}, "net_spin_moment_μB_per_formula_unit": 1.24}, "list_of_orders": [{"order": "parallel spins", "energy_meV_per_magnetic_atom": 0}, {"order": "spins opposed in none of the Fe–Fe pairs at 3.20 Å and half at 6.23 Å", "energy_meV_per_magnetic_atom": 24}, {"order": "spins opposed in none of the Fe–Fe pairs at 3.20 Å and all at 6.23 Å", "energy_meV_per_magnetic_atom": 45}, {"order": "spins opposed in half of the Fe–Fe pairs at 3.20 Å and none at 6.23 Å", "energy_meV_per_magnetic_atom": 129}, {"order": "spins opposed in all of the Fe–Fe pairs at 3.20 Å and none at 6.23 Å", "energy_meV_per_magnetic_atom": 186}]}, "structure": {"cell": {"a": 3.197, "c": 6.223}, "sites": [["Nb", "2g", 0, 0, 0.2558], ["W", "1c", 0.5, 0.5, 0], ["Fe", "1d", 0.5, 0.5, 0.5]], "relaxed_in": "r²SCAN", "starting_structure": "a calculated one from the Alexandria database"}, "ground_state": {"method": "r²SCAN", "program": "dft", "energy_above_hull_meV_per_atom": 77}, "notes_on_the_results": {"notes": ["By their coarse meshes of k-points, the list's energies can be several meV off.", "The opposed moments on Nb are too small to count in the order's name, and over 0.5 μB they would make it ferrimagnetic.", "This is the lowest state found from 13 collinear starts. The list's distances and energies, per Fe, are from rougher runs with fewer k-points, on the structure relaxed from parallel spins. With the two compared states relaxed and with the full k-points, the best other state of short period (spins opposed in none of the pairs at 3.20 Å and all at 6.23 Å) lies 47 meV per Fe higher. An order that turns over less often, as with two layers up and two down, or unevenly, as with one spin in four, lies closer to parallel spins, at +28 meV per Fe with the full k-points, but isn't counted as the best other state. The list leaves out further states, from +131 up."]}}